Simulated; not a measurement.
{"formula": "CaSO4", "space_group": "Cmcm", "property": "spin–orbit splittings at the band edges", "method": {"name": "r²SCAN with spin–orbit coupling", "program": "dft", "known_error": "In our tests on 11 semiconductors with no atom heavier than tellurium, r²SCAN's split-off energies were typically 5% under the measured ones (in Carrier and Wei, arXiv:cond-mat/0403409), while its gaps are usually too narrow, and its spin splittings have had only one test against measurement (Sakano et al., arXiv:1205.3005)."}, "notes": ["The bands, and so the gap, were made self-consistent with spin–orbit coupling, with no atom moved.", "The crystal has an inversion, which with time reversal keeps every level twofold, so no band's spins are split.", "Coordinates of k are in the reciprocal axes of the conventional cell.", "The remaining notes are on the crystal's structure and ground state.", "The gap in r²SCAN is typically 20 to 30% too narrow, by our tests."], "structure": {"cell": {"a": 7.005, "b": 6.204, "c": 7.012}, "sites": [["Ca", "4c", 0, 0.1494, 0.25], ["S", "4c", 0, 0.6531, 0.25], ["O", "8f", 0, 0.2037, 0.5812], ["O", "8g", 0.1702, 0.5121, 0.25]], "relaxed_in": "r²SCAN", "starting_structure": "a measured one from the Crystallography Open Database"}, "values": {"r²SCAN_gap_without_the_coupling_eV": 6.92, "r²SCAN_gap_with_the_coupling_eV": 6.92, "valence_top_at": "zone-boundary point k = (1, 0, 0)", "conduction_bottom_at": "Γ", "valence_spin_splitting_meV": 0, "valence_spin_splitting_coefficient_α_eV_Å": 0, "conduction_spin_splitting_meV": 0, "conduction_spin_splitting_coefficient_α_eV_Å": 0}, "ground_state": {"method": "r²SCAN", "program": "dft", "energy_above_hull_meV_per_atom": 0, "magnetic_order": "none"}, "notes_on_the_results": {"notes": ["Without the coupling, neither edge is a threefold level that lies clear of the other bands, so no split-off energy is given."]}, "run_times": {"this_property": ["r²SCAN+SOC single point with band energies (12 atoms, 72 k-points, with a search for the band edges): 73 s on 16 vCPUs (AMD EPYC)."]}}